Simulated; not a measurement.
{"material": "perovskite BaTiO₃ with 1 Si for Ti in 8 formula units, stress-free", "wanted": "its permittivity, soft modes and gap, as a capacitor's dielectric", "series": ["perovskite BaTiO₃ with 1 M for Ti in 8 formula units, stress-free: M changes", "perovskite ATiO₃ with 1 Si for Ti in 8 formula units, stress-free: A changes", "perovskite BaMO₃ with 1 Si for M in 8 formula units, stress-free: M changes"], "method": "Plane-wave PAW DFT in VASP 6.6.1 (a patched build, r10 and r13), at 0 K and without spin, in a neutral periodic cell, Ba₈Ti₇SiO₂₄. It has a cutoff of 600 eV, mostly the GW potentials, a correction for Pulay stress, and 8 k-points, moved a quarter of a step off Γ. The learned potential PET-MAD searched for distortions from 34 shaken starts, and PBEsol relaxed its lowest 3 minima and went on from the lowest. Each functional relaxed the atoms and the lattice itself, and went on downhill wherever a vibration at Γ was unstable, alone or with a strain, whose stiffness was taken from the learned potential. So only distortions with this cell's period were tried. PBEsol then relaxed the cell again from the forms into which a field of 1 MV/cm, in any functional, had switched it while storing under a quarter of its work. The forms that the field gave in r²SCAN+rVV10 and the LDA were also relaxed in their own functional. The other functionals relaxed PBEsol's lowest too, and each kept its own lowest. Since the functionals then had different forms of the perovskite cell, r²SCAN+rVV10, PBEsol and the LDA each relaxed another functional's form too. That gave no minimum of this phase over 0.5 meV per formula unit below the one that each functional already had, which may be such a form itself. Force constants are by central differences: along all 117 directions in PBEsol, and along the soft and polar ones (37 in r²SCAN+rVV10 and 17 in the LDA) in the others, with PBEsol's between the rest. Optical permittivities and Born charges are by perturbation theory, which VASP doesn't have for meta-GGAs. So each permittivity that is labelled r²SCAN+rVV10 has that functional's structure and forces, but PBEsol's optical part and Born charges on that structure. For fields of 1 MV/cm, the atoms are relaxed at fixed strain under the field's forces on their zero-field Born charges, with the symmetry that the field leaves. Gaps are on a finer mesh through Γ. A hybrid's is for the r²SCAN+rVV10 structure, as PBEsol's gap there plus the hybrid's change from it on a coarse mesh. The dielectric-dependent hybrid is PBE0 with its share of exact exchange set to 1 over PBEsol's mean optical permittivity there.", "definitions": "Permittivities are relative and at fixed strain, for one domain with classical ions at 0 K, and have no part from moving walls, hopping defects or carriers. a, b and c are the conventional axes of the ideal perovskite structure, as this cell deforms them. Where it shears them, values along a, b and c are along the three perpendicular directions that lie nearest to them. A mean is a third of the trace. A numerical range is for every force constant being 0.1 eV/Å² stiffer or softer, and a permittivity is given as over a value where a direction that carries a dipole is too flat to resolve. The permittivity between two fields is the change in electric displacement over the change in field, each applied to the relaxed cell. An axis's soft mode is the lowest transverse vibration that gives at least a tenth of the ions' permittivity along it, or else the one that gives most. Where several give about a tenth, a slight change in the forces can change which that is. A negative frequency is an imaginary one. A polar distortion is one that allows a polarisation which the ions on their ideal sites wouldn't, and may be only a dopant's off-centring. Shifts are from the nearest ideal sites, less the anions' mean shift. Their polarisation has no part from the electrons, and includes that of the atoms that move around a dopant or vacancy, which isn't ferroelectricity. Space groups hold within 0.012 Å, and coordinations are Hoppe's effective ones. A cell's framework is the bonds of the cations on Ti's sites, up to 1.3 times each one's mean length. The cell counts as its phase while it keeps most of the ideal framework's bonds, gains few others, and keeps roughly its shape, so it may be tilted, distorted, or rebuilt around a dopant.", "known_errors": ["Against measurements, where the first method is judged by marks that were set beforehand. In these checks alone, a cell with any polar distortion counts as having a 1/ε of 0, since none of the measured crystals is ferroelectric.", "1/ε of titanates and KTaO₃ at room temperature, in r²SCAN+rVV10, PBEsol and the LDA: 5 values are off by a mean 46%, 61% and 32%, or with signs −43%, −61% and −12% (mark 20%). That misses. Scored again afterwards, with each polar cell's own permittivity: 5 values are off by a mean 36%, 42% and 32%, or with signs −33%, −41% and −12%.", "1/ε of rutile, titanates and BaZrO₃ under 50 K, in r²SCAN+rVV10, PBEsol and the LDA: 6 values are off by a mean 32%, 49% and 31%, or with signs −27%, −49% and −2.7% (mark 20%). That misses.", "1/ε between undoped oxides or their axes, in r²SCAN+rVV10, PBEsol and the LDA: 20 changes are off by 23%, 24% and 26% of their mean size (mark 50%); the sign is right in 20, 20 and 20 of 20 (mark 80%). That passes. Scored again afterwards, with each polar cell's own permittivity: 20 changes are off by 24%, 26% and 26% of their mean size; the sign is right in 20, 19 and 20 of 20.", "1/ε with doping or alloying, in rutile, perovskites and MgO, where Al in rutile has only a sign, in r²SCAN+rVV10, PBEsol and the LDA: 7 changes are off by 132%, 122% and 136% of their mean size (mark 50%); the sign is right in 8, 5 and 7 of 10 (mark 80%). That misses. Scored again afterwards, with each polar cell's own permittivity: 7 changes are off by 62%, 72% and 63% of their mean size; the sign is right in 8, 6 and 7 of 10.", "Whether a crystal, alloy or strained film is ferroelectric when cold, in r²SCAN+rVV10, PBEsol and the LDA: it's right in 17, 15 and 17 of 19 (mark 80%). That passes.", "SrTiO₃'s permittivity between ±1 MV/cm at room temperature, from a fit that is probably extrapolated, and which of two directions in rutile a field lowers more, in r²SCAN+rVV10, PBEsol and the LDA: 1 value is off by 39%, 54% and 17%, or with signs 39%, 54% and 17% (mark 30%); the sign is right in 1, 1 and 1 of 1 (mark 100%). That misses.", "Undoped oxides' soft modes at room temperature, in r²SCAN+rVV10, PBEsol and the LDA: 11 values are off by a mean 17%, 27% and 15%, or with signs −14%, −27% and −9% (mark 15%). That misses.", "Undoped oxides' lattice constants at room temperature, in r²SCAN+rVV10, PBEsol and the LDA: 12 values are off by a mean 0.2%, 0.3% and 1.2%, or with signs −0.2%, −0.3% and −1.2% (mark 0.5%). That passes.", "Undoped oxides' optical permittivity, which for the first method is PBEsol's on its structure, in r²SCAN+rVV10, PBEsol and the LDA: 7 values are off by a mean 15%, 16% and 15%, or with signs 15%, 16% and 15% (mark 10%). That misses.", "Undoped oxides' gaps, mostly optical ones, in HSE06, the dielectric-dependent hybrid, r²SCAN+rVV10, PBEsol and the LDA: 18 values are off by a mean 8%, 6%, 29%, 42% and 40%, or with signs −2.6%, 3.0%, −29%, −42% and −40% (mark 10%); 11 changes are off by 38%, 20%, 38%, 48% and 43% of their mean size (mark 50%); the sign is right in 10, 11, 10, 9 and 10 of 11 (mark 80%). That passes.", "A ferroelectric cell's permittivity is that of one frozen domain. So a dopant or strain that makes it more polar can lower it here, and yet raise it at room temperature, by bringing the Curie point nearer. No such permittivity has a check against measurements.", "A finer k-mesh moved a soft mode's force constant by up to 0.1 eV/Å² in rutile, anatase and SrTiO₃, which is about 3% of a permittivity of 100, and 30% of one of 1,000. Equivalent axes can differ by as much. Four cases were repeated whole on finer meshes, which moved their gaps by under 1%.", "In the first 63 repeats in Quantum ESPRESSO, with other potentials, PBEsol's 1/ε differed by a median 3%. Soft crystals differed more: KTaO₃'s permittivity was about 330 here and 2,500 there, and BaO's 109 and 75.", "A doped cell is one arrangement, and not an average over them. So the arrangement, and the cell's shape, can decide the sign of a change, and of a trend with the share.", "The learned potential slightly favours polar forms. Of the first 135 cells that were searched again from another seed, two ended lower, by 1 and 4 meV per formula unit. "], "doubts": ["Some of these results are doubtful; see the notes after them."], "static_permittivity_along_a_b_c": {"r²SCAN+rVV10": [65.8, 25.1, 25.1], "PBEsol": [141, 26.8, 141], "LDA": [119, 119, 119]}, "mean_static_permittivity": {"r²SCAN+rVV10": 38.7, "PBEsol": 103, "LDA": 119}, "principal_static_permittivities": {"r²SCAN+rVV10": [20.0, 30.0, 66.0], "PBEsol": [25.2, 125, 159], "LDA": [80.0, 138, 138]}, "optical_permittivity_along_a_b_c": {"PBEsol on the r²SCAN+rVV10 structure": [5.68, 5.33, 5.33], "PBEsol": [6.01, 5.51, 6.01], "LDA": [6.18, 6.18, 6.18]}, "along each form's most polarisable axis (a in r²SCAN+rVV10; c in PBEsol and the LDA, by PBEsol's values)": {"static_permittivity's_numerical_range": {"r²SCAN+rVV10": [64.0, 67.9], "PBEsol": [133, 150], "LDA": [114, 124]}, "permittivity_between_fields_of_±1_MV_per_cm": {"r²SCAN+rVV10": 64.9, "PBEsol": 212, "LDA": 232}, "polarisation_gained_in_each_field_uC_per_cm2": {"r²SCAN+rVV10": [4.96, 6.36], "PBEsol": [30.16, 7.12], "LDA": [34.21, 6.7]}, "energy_stored_in_each_field_J_per_cm3": {"r²SCAN+rVV10": [2.36, 3.24], "PBEsol": [4.59, 3.04], "LDA": [3.77, 2.96]}}, "soft_mode_along_a_b_c_per_cm": {"r²SCAN+rVV10": [171, 170, 170], "PBEsol": [119, 170, 119], "LDA": [132, 132, 132]}, "its_share_of_the_ions'_permittivity": {"r²SCAN+rVV10": [0.52, 0.15, 0.15], "PBEsol": [0.34, 0.27, 0.34], "LDA": [0.67, 0.67, 0.67]}, "the_cell's_lowest_and_highest_optical_vibration_per_cm": {"PBEsol": [72, 779]}, "gap_eV": {"r²SCAN+rVV10": 2.82, "PBEsol": 1.88, "LDA": 1.91, "HSE06": 3.96, "dielectric-dependent hybrid": 4.1}, "dielectric-dependent_hybrid's_share_of_exact_exchange": 0.184, "space_group": {"r²SCAN+rVV10": "Cm, with a polar distortion", "PBEsol": "Cm, with a polar distortion", "LDA": "R3m, with a polar distortion"}, "a_b_c_A": {"r²SCAN+rVV10": [3.913, 4.072, 4.072], "PBEsol": [3.934, 4.054, 3.934], "LDA": [3.922, 3.922, 3.922]}, "angles_deg": {"r²SCAN+rVV10": [90.6, 90.1, 89.9], "PBEsol": [90.1, 90.0, 89.9], "LDA": [90.0, 90.0, 90.0]}, "volume_per_formula_unit_A3": {"r²SCAN+rVV10": 64.89, "PBEsol": 62.74, "LDA": 60.32}, "mean_polar_shift_of_Ti_along_a_b_c_A": {"r²SCAN+rVV10": [0.065, 0.152, -0.152], "PBEsol": [0.059, 0.154, -0.059], "LDA": [0.063, 0.063, -0.063]}, "polarisation_of_the_ions'_shifts_by_formal_charges_uC_per_cm2": {"r²SCAN+rVV10": 33.0, "PBEsol": 24.6, "LDA": 14.6}, "mean_angle_at_the_anions_that_join_octahedra_deg": {"r²SCAN+rVV10": 169.1, "PBEsol": 172.3, "LDA": 175.2}, "what_explains_them_in_r²SCAN+rVV10": {"by_element": {"Ba": {"mean_bond_A": 2.835, "shortest_bond_A": 2.714, "coordination": 11.7, "largest_shift_A": 0.22, "mean_PBEsol_born_charge_along_a_b_c_e": [2.75, 2.83, 2.83]}, "Ti": {"mean_bond_A": 1.923, "shortest_bond_A": 1.768, "coordination": 4.7, "largest_shift_A": 0.32, "mean_PBEsol_born_charge_along_a_b_c_e": [6.32, 5.45, 5.45]}, "Si": {"mean_bond_A": 1.675, "shortest_bond_A": 1.657, "coordination": 3.9, "largest_shift_A": 0.54, "mean_PBEsol_born_charge_along_a_b_c_e": [4.41, 4.13, 4.13]}, "O": {"largest_shift_A": 0.39, "mean_PBEsol_born_charge_along_a_b_c_e": [-2.94, -2.71, -2.71]}}, "framework's_bonds": {"ideal": 48, "lost": 3, "new": 0}, "valence_edge": {"over_the_mean_potential_at_the_oxygen_cores_eV": 122.12, "elements'_shares": {"O": 0.99}}, "conduction_edge": {"over_the_mean_potential_at_the_oxygen_cores_eV": 124.95, "elements'_shares": {"Ti": 0.9, "O": 0.09}}}, "changes": {"from": "perovskite BaTiO₃, stress-free", "1000 over the mean static permittivity": {"r²SCAN+rVV10": 5.4, "PBEsol": -8.2, "LDA": -2.8, "methods_agree_on_the_sign": "no"}, "the permittivity between fields of ±1 MV/cm along the most polarisable axis": {"r²SCAN+rVV10": 11.5, "PBEsol": 145.6, "LDA": -27.0, "methods_agree_on_the_sign": "no"}, "the gap, in eV": {"r²SCAN+rVV10": 0.07, "PBEsol": -0.44, "LDA": -0.22, "HSE06": 0.09, "dielectric-dependent hybrid": 0.22, "methods_agree_on_the_sign": "no"}}, "r²SCAN+rVV10_structure": {"cell_A": [[7.825, 0.006, -0.005], [0.005, 8.145, -0.04], [-0.005, -0.038, 8.145]], "fractional_positions": {"Ba": "0.0107 0.0022 0.9978; 0.0049 0.9997 0.4931; 0.0049 0.5069 0.0003; 0.9954 0.5123 0.4877; 0.4901 0.0106 0.9894; 0.4974 0.0082 0.5013; 0.4974 0.4987 0.9918; 0.5082 0.5048 0.4952", "Ti": "0.2517 0.2651 0.2457; 0.2555 0.7596 0.2404; 0.2517 0.7543 0.7349; 0.7522 0.2597 0.2321; 0.7814 0.2582 0.7418; 0.7488 0.7672 0.2328; 0.7522 0.7679 0.7403", "Si": "0.2467 0.2900 0.7100", "O": "0.2430 0.2501 0.0292; 0.9936 0.2439 0.2596; 0.2518 0.9883 0.2565; 0.2412 0.2552 0.5093; 0.0321 0.2464 0.7536; 0.2430 0.9708 0.7499; 0.2518 0.7435 0.0117; 0.9972 0.7468 0.2532; 0.2506 0.4946 0.2571; 0.2506 0.7429 0.5054; 0.9936 0.7404 0.7561; 0.2412 0.4907 0.7448; 0.7526 0.2445 0.0016; 0.5027 0.2447 0.2595; 0.7477 0.9927 0.2502; 0.7542 0.2442 0.5209; 0.4475 0.2443 0.7557; 0.7526 0.9984 0.7555; 0.7477 0.7498 0.0073; 0.5015 0.7439 0.2561; 0.7488 0.4872 0.2484; 0.7488 0.7516 0.5128; 0.5027 0.7405 0.7553; 0.7542 0.4791 0.7558"}}, "notes_on_the_results": {"doubts": ["The perovskite cell ends in another form in r²SCAN+rVV10 than in PBEsol and the LDA, so their values are for different structures, in which some distances differ by about 0.7 Å or more, even at one volume.", "The functionals end in different forms of the perovskite cell, whose framework's bonds number 45 in r²SCAN+rVV10, 47 in PBEsol and 48 in the LDA.", "The functionals differ more than twofold on the static permittivity along each form's most polarisable axis (a in r²SCAN+rVV10; c in PBEsol and the LDA, by PBEsol's values).", "The functionals differ more than twofold on the polarisation of its ions' shifts, so their static permittivities are for different states.", "In PBEsol and the LDA a field of 1 MV/cm seems to switch the cell to another polarisation or form, which may even lie slightly lower, so the permittivity between the fields includes that jump, and may not be reversible.", "In r²SCAN+rVV10, PBEsol and the LDA the cell is polar, so its permittivity may be a frozen ferroelectric's, and far from that at room temperature."]}, "run_times": ["a search with the learned potential PET-MAD (40 atoms): 153 s on 16 vCPUs (Intel Xeon).", "PBEsol relaxation in VASP, 11 runs (40 atoms): 420 to 1,442 s each on 32 vCPUs (AMD EPYC, Intel Xeon).", "PBEsol forces on displaced atoms in VASP, 8 runs (40 atoms): 1,295 to 2,154 s each on 32 vCPUs (AMD EPYC, Intel Xeon).", "r²SCAN+rVV10 relaxation in VASP, 10 runs (40 atoms): 1,033 to 2,981 s each on 32 vCPUs (AMD EPYC, Intel Xeon).", "PBEsol permittivity and Born charges by perturbation theory in VASP, 3 runs (40 atoms): 1,462 to 2,283 s each on 32 vCPUs (AMD EPYC).", "r²SCAN+rVV10 forces on displaced atoms in VASP, 17 runs (40 atoms): 835 to 2,046 s each on 32 vCPUs (AMD EPYC, Intel Xeon).", "LDA relaxation in VASP, 4 runs (40 atoms): 255 to 1,238 s each on 32 vCPUs (AMD EPYC, Intel Xeon).", "LDA forces on displaced atoms in VASP, 3 runs (40 atoms): 317 to 660 s each on 32 vCPUs (AMD EPYC).", "r²SCAN+rVV10 relaxation under constant forces in VASP, 11 runs (40 atoms): 1,020 to 1,924 s each on 32 vCPUs (AMD EPYC, Intel Xeon).", "PBEsol relaxation under constant forces in VASP, 4 runs (40 atoms): 302 to 1,273 s each on 32 vCPUs (AMD EPYC, Intel Xeon).", "LDA permittivity and Born charges by perturbation theory in VASP (40 atoms): 1,530 s on 32 vCPUs (AMD EPYC).", "LDA relaxation under constant forces in VASP, 2 runs (40 atoms): 519 to 1,087 s each on 32 vCPUs (AMD EPYC, Intel Xeon).", "r²SCAN+rVV10 levels on a fine mesh in VASP (40 atoms): 764 s on 32 vCPUs (AMD EPYC).", "PBEsol levels on a fine mesh in VASP, 2 runs (40 atoms): 568 to 733 s each on 32 vCPUs (AMD EPYC).", "LDA levels on a fine mesh in VASP (40 atoms): 548 s on 32 vCPUs (AMD EPYC).", "HSE06 single point in VASP (40 atoms): 1,325 s on 32 vCPUs (AMD EPYC).", "dielectric-dependent hybrid single point in VASP (40 atoms): 854 s on 32 vCPUs (Intel Xeon)."]}